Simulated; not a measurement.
{"step": "Mo(C6H6)2* → Mo(C6H6)* + C6H6*", "covered_by": "O*, 8 in the cell, or 4.6 a nm²", "abbreviations": {"C6H6": "benzene, C6H6"}, "face": "Mo(110)", "about": "Part of a network of reactions for the thermal atomic layer deposition of Mo on itself. The slab was cut from the crystal at rev-vdW-DF2's lattice (a = 3.149 Å), and is 6.7 Å thick, with its lowest 50% of atoms held. In rev-vdW-DF2's tests of this slab with Cl, CO and an adatom, a finer k-mesh than the energies' moved an energy of adsorption by up to 0.03 eV (1.5%), a wider cell (where the site was the same) by 0.02 eV (0.8%), and more held layers by 0.02 eV (0.9%), where the percentages are of those energies' mean size. ", "method": "Plane-wave PAW DFT in our DFT code. rev-vdW-DF2 made the structures and vibrations, from starts that learned potentials proposed, and r²SCAN+rVV10, optB88-vdW and RPBE are single points on those structures. optB88-vdW is close kin to rev-vdW-DF2, so their agreement shows little. RPBE has no dispersion, so it binds large fragments too weakly, to the slab and to each other. A star marks what is adsorbed. Energies are electronic, with no zero-point energy unless they say so. PET-MAD ran with D3 dispersion. The slab is Mo100, with its lowest 50 atoms held, in a cell of 1.75 nm² by 27.5 Å, with a dipole correction. Its k-mesh is 2×2 shifted for structures and 3×3 for energies, which are extrapolated from a Gaussian smearing of 0.2 eV. Each energy had a search for lower electronic states. rev-vdW-DF2's also tested for a magnet, and the other methods have spin only where it found one. In a bond or a structure the slab's atoms are marked (s) and the layer's (l), and z is from the slab's highest atom under the layer alone. Atoms count as bonded within 1.22 times the sum of their covalent radii plus 0.1 Å, and hollows of different stacking aren't told apart. Wavenumbers are with the slab held still, so by the reduced mass the stretch of a bond to one of its atoms is too low, by up to about half where that atom is much the lighter. The layer is held still too, so the stretch of a heavy atom's bond to one of its light atoms can be several times too low. The layer's copies are spectators, and whatever the equation names is added to them. Every structure has that same count, which stay whole on the slab but are arranged anew, and its energy is taken against the layer alone, as its own search arranged it, which needn't be the lowest way. What is added can squeeze the spectators into the rest of a small cell, which can cost more than on a wide face at this coverage. Only a metal atom that is added, bare or in a complex, may bond to spectators, and not if one of its ligands is their like. Any other bond to one counts as another species, and so as another step. Whether such a layer would form, or last at a process's temperature, isn't tested here. Each reactant and product is at its lowest found, in a cell of its own with the whole layer. But Mo(C6H6)2* was sought by landing the free molecule, so a lower form may lie behind a barrier. A path may pass through such a form, and the values still count from the given one.", "the_layer_alone_in_rev-vdW-DF2": {"copies_by_their_bonds": {"O to 3 Mo": 8}}, "search": "The learned potential PET-MAD began 64 scans, and refined the lowest. DFT tried 4 of its lowest paths, and a lower one may exist. Moves between sites, of the spectators too, are taken to be faster than the step.", "known_errors": ["Against 15 barriers of small molecules on Ru, Rh, Ir and NiAl, derived from measurements (three are those of functionals that match molecular beams, one of them RPBE), the mean absolute error was 0.41 eV (46% of the mean size) in rev-vdW-DF2, 0.50 (55%) in r²SCAN+rVV10, 0.35 (39%) in optB88-vdW and 0.16 (18%) in RPBE. On average rev-vdW-DF2 put the 7 from the gas 0.56 eV (77%) too low, the 5 splittings on the surface 0.29 eV (31%) too low and the 3 recombinations 0.28 eV (22%) too high. In rev-vdW-DF2, 29 differences between them of over 0.2 eV (0.87 on average) were 58% off, and 86% had the right sign. So rev-vdW-DF2 missed our pass mark (0.2 eV and 25%, with differences under 50% off and 85% right in sign). RPBE met it. Trends between faces are barely tested. No measured case had a halogen, a precursor or a large ligand, or was on Mo or a silicide.", "In all 26 whole reactions that were checked against tabulated enthalpies (of metal halides, carbonyls and RuO₄), all four methods put the way from the gaseous precursor to the film too far uphill, by a mean 1.6 to 1.9 eV a molecule (47% to 57% of the mean size). Their spread doesn't show this error, and how it's shared among the steps is unknown.", "That check is of clean faces. Among spectators only two values were checked, water's binding among O on Ru and CO's barrier to burning among O on Rh (with 0.44 of a layer, against the measured 0.5), and the mean absolute error was 0.18 eV (20% of the mean size) in rev-vdW-DF2, 0.33 (37%) in r²SCAN+rVV10, 0.18 (21%) in optB88-vdW and 0.27 (30%) in RPBE. These are too few for a pass.", "A lower arrangement may exist. A fragment that is no step's reactant has seldom had such a start.", "Of 161 random states and tops on covered faces, a search twice as long from another seed found one lower by over 0.1 eV for 29 (18%), by 1.12 eV at most, and only a higher one for 25. It found one for 1 of the 2 that had none.", "In 14 random cases with no spin in the narrower cells, VASP's r²SCAN+rVV10 gave the saddles' heights over their two ends within 0.008 eV of this program's on average (1.0% of their mean size), and 0.04 eV at worst."], "outcome": "On the lowest proposed path DFT couldn't converge this step's saddle, so the barrier is only an estimate, which may be too high or too low. The top is no stationary point: DFT relaxed it with its reacting coordinates held where PET-MAD's path was highest, and with springs on any other bond within the adsorbate that was about to part. ", "in_rev-vdW-DF2": {"apart": {"Mo(C6H6)2*": "C to 1 Mo (×5); C to 3 Mo"}, "at_the_top": {"bonds_to_the_slab_Å": {"C2–Mo(s)": [2.23], "C4–Mo(s)": [2.45], "C6–Mo(s)": [2.21], "C8–Mo(s)": [2.58, 2.6], "C10–Mo(s)": [2.33], "C12–Mo(s)": [2.32, 2.42, 2.59], "H13–Mo(s)": [2.11]}, "own_bonds_Å": {"Mo1–C2": 2.15, "C2–C4": 1.47, "C4–C6": 1.47, "C6–C8": 1.45, "Mo1–C10": 2.39, "C8–C10": 1.46, "Mo1–C12": 2.28, "C2–C12": 1.53, "C10–C12": 1.5, "C12–H13": 1.14, "Mo1–C14": 2.29, "Mo1–C16": 2.19, "C14–C16": 1.43, "Mo1–C18": 2.19, "C16–C18": 1.44, "Mo1–C20": 2.26, "C18–C20": 1.43, "Mo1–C22": 2.25, "C20–C22": 1.42, "Mo1–C24": 2.27, "C14–C24": 1.42, "C22–C24": 1.44}, "bader_charge_e": -0.78, "bader_charges_e": {"Mo1": 1.15, "C2": -0.38, "C4": -0.23, "C6": -0.2, "C8": -0.18, "C10": -0.34, "C12": -0.43, "C14": -0.12, "C16": -0.15, "C18": -0.14, "C20": -0.11, "C22": -0.14, "C24": -0.15}, "work_function_eV": {"the_layer_alone": 5.01, "with_it": 4.09}, "moment_of_the_cell_μB": 0.77, "to_the_nearest_spectators_Å": ["H5–O(l) 2.52", "H3–O(l) 2.58", "H19–O(l) 3.10"]}}, "notes": ["The clean face's top is no saddle.", "The two faces' tops are bound in unlike ways, so their difference includes a change of path."], "doubts": ["The barrier to getting through the layer from the gas has no estimate here, and may be what limits this step."], "run_times": ["a search for a fragment's layers with the learned potential PET-MAD (137 atoms): 3,365 s on 16 vCPUs (AMD EPYC).", "anneals by molecular dynamics, and relaxations with a learned potential, and not DFT (108 atoms): 168 s on one shared H100.", "relaxations with a learned potential, and not DFT (108 atoms): 2 s on one shared H100.", "rev-vdW-DF2 relaxation of a slab in our DFT code, 4 runs (108 atoms): 84 to 111 s each on 16 vCPUs (AMD EPYC).", "rev-vdW-DF2 single point on a slab in our DFT code, with a search for lower electronic states, 2 runs (108 atoms): 61 to 362 s each on 16 vCPUs (AMD EPYC).", "a search for a fragment's poses with the learned potential PET-MAD (125 atoms): 539 s on 16 vCPUs (AMD EPYC).", "a search for a step's saddles with the learned potential PET-MAD, 2 runs (125 to 133 atoms): 5,838 to 6,172 s each on 16 vCPUs (AMD EPYC, Intel Xeon).", "a search for a fragment's poses among spectators with the learned potential PET-MAD (133 atoms): 545 s on 16 vCPUs (Intel Xeon).", "rev-vdW-DF2 search for a saddle and its ends in our DFT code, with the learned potential PET-MAD choosing the steps (133 atoms): 22,473 s on 16 vCPUs (Intel Xeon).", "a run of our DFT code that needed more memory (108 atoms): 223 s on 16 vCPUs (AMD EPYC).", "rev-vdW-DF2 single point on a slab in our DFT code, with a search for lower electronic states, 2 runs (108 to 133 atoms): 267 to 536 s each on 32 vCPUs (AMD EPYC, Intel Xeon).", "r²SCAN+rVV10 single point on a slab in our DFT code, with a search for lower electronic states (108 atoms): 394 s on 16 vCPUs (AMD EPYC).", "optB88-vdW single point on a slab in our DFT code, with a search for lower electronic states (108 atoms): 109 s on 16 vCPUs (AMD EPYC).", "RPBE single point on a slab in our DFT code, with a search for lower electronic states (108 atoms): 138 s on 16 vCPUs (AMD EPYC).", "r²SCAN+rVV10 single point on a slab in our DFT code, with a search for lower electronic states (133 atoms): 539 s on 32 vCPUs (AMD EPYC).", "optB88-vdW single point on a slab in our DFT code, with a search for lower electronic states (133 atoms): 373 s on 32 vCPUs (Intel Xeon).", "RPBE single point on a slab in our DFT code, with a search for lower electronic states (133 atoms): 222 s on 32 vCPUs (Intel Xeon).", "rev-vdW-DF2 force constants of an adsorbate by finite differences in our DFT code, 5 runs (133 atoms): 2,728 to 9,801 s each on 16 vCPUs (AMD EPYC, Intel Xeon)."]}